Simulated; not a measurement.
{"formula": "C7H2NBr3", "space_group": "P2_1/m", "property": "refractive index and optical absorption", "method": {"name": "r²SCAN+rVV10 by independent particles, moved to HSE06's gap, without excitons, local fields, phonons or spin–orbit coupling", "program": "dft", "known_error": "In our tests on three crystals of molecules or rare-gas atoms the refractive index was 6 to 9% too high, partly because their relaxed cells are denser than the measured ones."}, "notes": ["Local fields, which are strong in a molecule or a molecular ion, would lower the index most along its bonds, and can halve the birefringence.", "The onsets rest on HSE06's gap, which is too narrow in such crystals, and leave out excitons, which lower a real edge and so take back much of that error, or reverse it. In our two tests, that gap lay 0.3 and 0.4 eV above the measured edge of absorption.", "Coordinates of k are in the reciprocal axes of the conventional cell.", "The remaining notes are on the crystal's structure and ground state.", "In a crystal of molecules, the gap in r²SCAN+rVV10 was typically 35 to 45% narrower than by G₀W₀ in our tests."], "structure": {"cell": {"a": 4.834, "b": 10.15, "c": 8.522, "beta": 94.28}, "sites": [["C", "2e", 0.1165, 0.25, 0.3063], ["C", "2e", 0.3416, 0.25, 0.4227], ["C", "2e", 0.6771, 0.25, 0.0778], ["C", "4f", 0.0047, 0.1311, 0.2456], ["C", "4f", 0.2156, 0.6301, 0.8679], ["H", "4f", 0.2978, 0.5375, 0.9137], ["N", "2e", 0.5262, 0.25, 0.5172], ["Br", "2e", 0.3813, 0.25, 0.9202], ["Br", "4f", 0.1675, 0.5294, 0.3137]], "relaxed_in": "r²SCAN+rVV10", "starting_structure": "a measured one from the Crystallography Open Database"}, "values": {"refractive_index_at_long_wavelengths": 1.91, "electronic_permittivity": 3.65, "refractive_index_at_589_nm": 1.98, "refractive_index_at_589_nm_by_polarisation": {"at 39° from c": 1.59, "along b": 2.04, "at 44° from a": 2.25}, "birefringence_at_long_wavelengths": 0.578, "birefringence_at_589_nm": 0.664, "abbe_number": 17, "onset_of_direct_absorption_at_1_per_μm_eV": 4.09, "onset_above_band_gap_eV": 0.12, "onset_of_direct_absorption_at_10_per_μm_eV": 4.17, "direct_absorption_at_589_nm_per_μm": 0, "efficiency_of_an_ideal_solar_cell_0.5_μm_thick_by_direct_absorption_percent": 0.0}, "ground_state": {"method": "r²SCAN+rVV10", "program": "dft", "energy_above_hull_meV_per_atom": 328, "magnetic_order": "none"}, "notes_on_the_results": {"notes": ["Every transition is moved up by 0.74 eV, which makes the least direct gap 4.07 eV, as in HSE06. The band gap in HSE06 is 3.97 eV, and without phonons nothing is absorbed between the two.", "The transition across r²SCAN+rVV10's least direct gap, at the zone-boundary point k = (0.5, 0, −0.5), is forbidden or nearly so: its Kane energy 2|p|²/m is under 0.01 eV. The first transition at that point whose mean Kane energy is 1 eV or more lies 0.40 eV higher.", "Some polarisation reaches 1 per μm at 4.07 eV, and at 4.29 eV all of them do, a spread of 0.22 eV. The first polarisation lies along b and the last at 33° from c, 90° apart.", "Up to 11 eV, the mean ε₂, smoothed by 0.1 eV, has 6 peaks, of which the lowest in energy and the most prominent are 5.1 at 4.5 eV, 5.0 at 5.3 eV, 3.7 at 9.0 eV and 4.2 at 10.3 eV."]}, "run_times": {"this_property": ["HSE06 single point with band energies (26 atoms, 16 k-points, bands at 4 k-points): 14 s on 16 vCPUs (Intel Xeon).", "r²SCAN+rVV10 single point with independent-particle optics (26 atoms, 54 k-points, 142 bands, k·p interpolation between the k-points): 52 s on 16 vCPUs (Intel Xeon).", "r²SCAN+rVV10 single point with independent-particle optics (26 atoms, 54 k-points, 1 k-point for the optics, 43 empty bands): 18 s on 16 vCPUs (Intel Xeon).", "Together these used 22 vCPU-minutes."]}}